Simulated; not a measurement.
{"formula": "CsRbYb2Bi2", "space_group": "P4mm", "property": "spin–orbit splittings at the band edges", "method": {"name": "r²SCAN with spin–orbit coupling", "program": "dft", "known_error": "In our tests on 11 semiconductors with no atom heavier than tellurium, r²SCAN's split-off energies were typically 5% under the measured ones (in Carrier and Wei, arXiv:cond-mat/0403409), while its gaps are usually too narrow, and its spin splittings have had only one test against measurement (Sakano et al., arXiv:1205.3005)."}, "notes": ["The bands, and so the gap, were made self-consistent with spin–orbit coupling, with no atom moved.", "The remaining notes are on the crystal's structure and ground state.", "r²SCAN binds trivalent Yb too weakly, by about 0.6 eV for each Yb atom beyond its usual error, and divalent YbCl₂ by 0.4, in our tests against measurement.", "r²SCAN puts ytterbium's filled 4f states too high, so the real gap may be much wider than r²SCAN's.", "With spin–orbit coupling a gap in r²SCAN+rVV10 is usually too narrow, so it needn't be nearer the real one than the gap without."], "values": {"r²SCAN_gap_without_the_coupling_eV": 0.18, "r²SCAN_gap_with_the_coupling_eV": 0.0}, "structure": {"cell": {"a": 5.376, "c": 8.826}, "sites": [["Cs", "1a", 0, 0, 0], ["Rb", "1b", 0.5, 0.5, 0.2726], ["Yb", "2c", 0.5, 0, 0.6337], ["Bi", "1a", 0, 0, 0.438], ["Bi", "1b", 0.5, 0.5, 0.831]], "relaxed_in": "r²SCAN+rVV10", "starting_structure": "a calculated one from the Open Quantum Materials Database"}, "ground_state": {"method": "r²SCAN+rVV10", "program": "dft", "energy_above_hull_meV_per_atom": 3, "magnetic_order": "none"}, "notes_on_the_results": {"notes": ["With the coupling any gap is under 0.05 eV in this functional, so there are no band edges to tell of.", "The remaining notes are on the crystal's structure and ground state.", "Spin–orbit coupling takes the ground state's density of states at the Fermi level from 0.00 to 4.57 per eV per atom."]}, "run_times": {"this_property": ["r²SCAN single point, 2 runs (6 atoms): 6 s (36 k-points) and 12 s (150 k-points) on 4 vCPUs (Intel Xeon).", "r²SCAN single point with band energies, 2 runs (6 atoms, 96 k-points): 28 s (bands at 25 k-points) and 43 s (bands at 70 k-points) on 4 vCPUs (Intel Xeon).", "r²SCAN+SOC single point with band energies (6 atoms, 75 k-points, with a search for the band edges over many further k-points): 20 s on 16 vCPUs (AMD EPYC).", "Together these used 11 vCPU-minutes."]}}